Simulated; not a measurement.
{"formula": "ZnGa7Al4", "space_group": "P-1", "property": "relaxed structure and formation energy", "method": {"name": "r²SCAN", "program": "dft", "known_error": "On alloys and other crystals with few anions or none in our tests, it missed measured formation enthalpies by 0.05 eV per atom and volumes by 1.5% on average. Its competing phases and elements may have used any of our builds. Put on one zero, their energies agreed within 0.13 meV per atom in nine of ten, but about one magnetic run in fifty ended in another state."}, "notes": ["The hull is built from a list of measured and predicted phases of these elements, in the same method. Most of those were relaxed by a learned potential and then loosely by DFT, which in a few left the potential's cell as it was.", "The states at the Fermi level are averaged over about 0.1 eV.", "A label such as Ga1 counts that element's sites, in the structure's order.", "The formation energy is relative to hcp Zn, α-Ga and fcc Al.", "Our list of phases has no other structure of this formula, so none was compared."], "structure": {"cell": {"a": 4.088, "b": 4.929, "c": 11.154, "alpha": 80.86, "beta": 80.34, "gamma": 65.17}, "sites": [["Zn", "1a", 0, 0, 0], ["Ga", "1g", 0, 0.5, 0.5], ["Ga", "2i", 0.0005, 0.2471, 0.7552], ["Ga", "2i", 0.3319, 0.4168, 0.92], ["Ga", "2i", 0.3367, 0.6715, 0.6637], ["Al", "2i", 0.3332, 0.9157, 0.4154], ["Al", "2i", 0.3295, 0.1664, 0.1663]], "relaxed_in": "r²SCAN", "before_relaxation": {"source": "a calculated one from the Alexandria database", "space_group": "P-1", "cell": {"a": 4.08, "b": 4.597, "c": 12.09, "alpha": 83.87, "beta": 87.8, "gamma": 71.19}, "sites": [["Zn", "1a", 0, 0, 0], ["Ga", "1g", 0, 0.5, 0.5], ["Ga", "2i", 0.0021, 0.25, 0.753], ["Ga", "2i", 0.3318, 0.4144, 0.9196], ["Ga", "2i", 0.3426, 0.6692, 0.6654], ["Al", "2i", 0.3259, 0.917, 0.4171], ["Al", "2i", 0.3319, 0.1645, 0.164]]}}, "values": {"formation_energy_eV_per_atom": 0.111, "energy_above_hull_meV_per_atom": 111, "cohesive_energy_eV_per_atom": 2.87, "band_gap_eV": 0.0, "states_at_fermi_level_per_eV_per_atom": 0.36, "unenhanced_sommerfeld_coefficient_mJ_per_K2_per_mol_of_atoms": 0.86, "density_g_per_cm3": 5.49, "volume_Å3_per_atom": 16.67, "magnetic_order": "none", "dimensions_of_bonding": 3, "is_polar": false, "nearest_neighbours_Å": {"Zn–Ga": 2.81, "Ga–Al": 2.82, "Ga–Ga": 2.82}, "neighbours": {"Zn": "8 Ga (2 at 2.81, 4 at 2.83 and 2 at 2.87 Å) and 4 Al (2 at 2.86 and 2 at 2.92 Å) [cuboctahedron]", "Ga1 and Ga4": "6 Al at 2.82 to 2.93 Å and 6 Ga at 2.86 to 2.93 Å [cuboctahedron]", "Ga2": "1 Zn at 2.81 Å, 5 Al at 2.82 to 2.93 Å and 6 Ga at 2.86 to 2.93 Å [cuboctahedron]", "Ga3": "5 Ga at 2.82 to 2.93 Å, 4 Al at 2.83 to 2.89 Å and 3 Zn (2 at 2.83 and 1 at 2.87 Å) [cuboctahedron]", "Al1": "9 Ga at 2.82 to 2.93 Å and 3 Al (1 at 2.86, 1 at 2.90 and 1 at 2.92 Å) [cuboctahedron]", "Al2": "9 Ga at 2.82 to 2.93 Å, 1 Al at 2.86 Å and 2 Zn at 2.86 and 2.92 Å [cuboctahedron]"}, "lowest_mixture_of_other_formulas": [{"formula": "Ga", "share_of_atoms": 0.583}, {"formula": "Al", "share_of_atoms": 0.333}, {"formula": "Zn", "share_of_atoms": 0.083}], "energy_above_that_mixture_meV_per_atom": 111}, "notes_on_the_results": {"notes": ["DFT reaches this structure both by itself and after a learned potential has taken the relaxation's first steps. No distortion of lower symmetry was looked for, except any that an order of spins or orbitals brings, so the crystal may be unstable against one.", "No moments survive from a start with parallel spins."]}, "run_times": {"relaxation_and_ground_state": ["The learned potential PET-MAD, first guess at the structure, which DFT may not use (12 atoms): 14 s on 4 vCPUs (AMD EPYC).", "r²SCAN single point, 2 runs (12 atoms, spin-polarised): 9 s (48 k-points) and 20 s (50 k-points) on 4 vCPUs (AMD EPYC).", "r²SCAN single point, 3 runs (12 atoms): from 8 s (189 k-points, light settings) to 19 s (480 k-points) on 16 vCPUs (AMD EPYC), summing to 40 s.", "r²SCAN relaxation, 7 runs (12 atoms): from 12 s (84 k-points, 9 steps) to 64 s (224 k-points, 22 steps) on 16 vCPUs (AMD EPYC), summing to 4.3 min.", "r²SCAN single point with band energies (12 atoms, 240 k-points, bands at 569 k-points): 26 s on 16 vCPUs (Intel Xeon).", "Together these used 89 vCPU-minutes."]}}